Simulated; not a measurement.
{"formula": "Sc6C2OS3", "space_group": "C2/m", "property": "band gap", "method": {"name": "HSE06, without phonons or spin–orbit coupling", "program": "dft", "known_error": "In our tests HSE06 closed several narrow gaps, of up to 0.3 eV, and an optical one of 0.75 eV. A zero can also be false where the real crystal has a lower symmetry."}, "notes": ["The calculation keeps the crystal's symmetry, so it could miss a gap that needs orbitals or charges to order, or atoms to pair."], "values": {"band_gap_eV": 0.0}, "structure": {"cell": {"a": 5.937, "b": 10.27, "c": 6.163, "beta": 108.7}, "sites": [["Sc", "4i", 0.2712, 0, 0.7908], ["Sc", "8j", 0.2399, 0.1701, 0.2094], ["C", "4g", 0, 0.3331, 0], ["O", "2a", 0, 0, 0], ["S", "2d", 0, 0.5, 0.5], ["S", "4h", 0, 0.1653, 0.5]], "relaxed_in": "r²SCAN", "starting_structure": "a calculated one from the Alexandria database"}, "ground_state": {"method": "r²SCAN", "program": "dft", "energy_above_hull_meV_per_atom": 27, "band_gap_eV": 0.0, "magnetic_order": "none"}, "run_times": {"this_property": ["HSE06 single point with band energies (12 atoms, 100 k-points, bands at 6 k-points): 2.3 min on 16 vCPUs (AMD EPYC)."]}}